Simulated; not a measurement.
{"molecule": "SnCl2(NH2)2", "what": "The cross section and rate for the ionisation of diamidodichlorotin by electrons, with its polarisability, in the gas", "formula": "H4Cl2N2Sn", "ligands": {"NH2": "amido"}, "about": "Each species is calculated as one molecule in vacuum, in its lowest form found. Molecules are chosen to fill series, and some have never been made.", "series": ["The ions of MCl2(NH2)2, in the gas", "The ions of Sn(NH2)2X2, in the gas", "The ions of SnCl2X2, in the gas", "The ions of SnClₙ(NH2)2, in the gas", "The ions of SnCl₄₋ₙ(NH2)ₙ, in the gas", "The ions of SnCl2(NH2)ₙ, in the gas"], "method": {"structure": "The lowest form found of the neutral, a singlet, from starts that the learned potential OrbMol-v2 proposed. It was relaxed in ωB97X-D3(BJ), in PySCF.", "cross_section": "The binary-encounter-Bethe (BEB) model of Kim and Rudd (Phys. Rev. A 50, 3954), a formula with no fitted constant, on the binding and kinetic energies of Hartree–Fock orbitals from PySCF 2.15.1. Those are in def2-TZVP. The level with the largest share (69%) of the orbital that ωB97X-D3(BJ)'s ion lacks is moved to ωB97M-V's vertical ionisation energy, as is any that lies above that, and the others keep Hartree–Fock's energies, which are often too deep. The rates depend strongly on those levels, so they're rougher than the peak. It's the total over all the ions that a collision gives, but leaves out excitation followed by autoionisation. Orbitals of like energies are listed together. Atoms beyond Ne have that basis uncontracted, and SBKJC core potentials, after Huo and Kim (Chem. Phys. Lett. 319, 576). Ionisation from those cores is left out.", "on_G₀W₀'s_levels": "The same sum, on ωB97X-D3(BJ)'s orbitals in that basis, with their binding energies from PySCF's G₀W₀ (density-fitted, by analytic continuation), and with no level moved. Each estimates a band of the photoelectron spectrum, without spin–orbit coupling, though beyond about 20 eV a real band often breaks up into satellites. Levels that DFT puts deeper than 40 eV only keep DFT's energies, and are marked so. A level's make-up is Löwdin's, in the free atoms' orbitals.", "dipole_and_polarisability": "ωB97M-V without its VV10 term, in PySCF, with all electrons in x2c-TZVPPall and diffuse functions. The polarisability is the electronic part alone, from the dipole in small static fields."}, "checks_against_measurements": ["On 13 measured peak cross sections of main-group molecules (etchants, CO2 and halides of Si, Ga, Ge and Sn), BEB on Hartree–Fock's levels is off by a mean of 1.54 Å² (20.6%), and it misses the limits that were set beforehand (20% in values, 50% in their differences, and 85% of those with the right sign). Its mean signed error is -9.8%, and its largest is 3.71 Å². Its differences between related molecules are 38% off, and 10 of the 11 that are clearly not zero have the right sign. On those 13, BEB on G₀W₀'s levels is off by 22.7%, and misses the limits too. On 7 more (alcohols, oxides of nitrogen and C2H2), which are too few to judge, the two are off by 12.5% and 20.6%, or 16.1% and 19.5% with a rough value for SiMe4.", "The rates, and the cross sections away from the peak, aren't checked.", "On 240 measured photoelectron bands up to 20 eV, of 50 small closed-shell molecules with no metal (matched in order), G₀W₀ is off by a mean of 0.24 eV (1.6%) and at most 1.0 eV, which passes the limit of 3% that was set beforehand. On 58 measured first bands of closed shells, many with heavy atoms, G₀W₀ is off by a mean of 0.15 eV (1.3%) and at most 0.5 eV, which passes the limit of 3% that was set beforehand. Radicals' aren't checked.", "On 16 measured polarisabilities (of hydrides, halides, three metallocenes and OsO4), ωB97M-V is off by a mean of 0.31 Å³ (3.6%), which passes the limit of 6% that was set beforehand, as do its trends. It had no case like this one, so this counts as unchecked."], "vertical_ionisation_energy_eV": {"ωB97M-V": 10.37, "PBE0-D3(BJ)": 9.94, "r²SCAN-D4": 9.67, "B2GP-PLYP-D3(BJ)": 10.34, "CCSD(T)": 10.42}, "Hartree–Fock_orbitals_[binding_eV,kinetic_eV,electrons]": [[11.6, 38.8, 2, "moved to the ionisation energy"], [11.7, 37.1, 2], [12.4, 23.8, 2], [12.8, 23.3, 4], [12.9, 27.3, 2], [14.1, 22.8, 2], [14.8, 26.8, 2], [14.9, 34.2, 2], [18.1, 34.6, 4], [18.5, 23.3, 2], [29.2, 14.6, 2], [29.5, 16.5, 2], [31.0, 46.8, 4], [423.6, 601.9, 4]], "BEB_cross_section_Å²": {"12 eV": 0.2, "15 eV": 1.62, "20 eV": 4.92, "30 eV": 9.54, "50 eV": 13.4, "70 eV": 14.1, "100 eV": 13.7, "200 eV": 10.7, "500 eV": 6.23, "1000 eV": 3.75}, "its_peak": {"eV": 73, "Å²": 14.1}, "BEB_rate_coefficient_for_Maxwellian_electrons_m³_per_s": {"kT = 2 eV": {"value": 2.3e-16, "with_the_methods'_highest_and_lowest_ionisation_energies": [2.2e-16, 2.7e-16]}, "kT = 3 eV": {"value": 2.3e-15, "with_the_methods'_highest_and_lowest_ionisation_energies": [2.2e-15, 2.5e-15]}, "kT = 5 eV": {"value": 1.7e-14, "with_the_methods'_highest_and_lowest_ionisation_energies": [1.7e-14, 1.8e-14]}, "kT = 10 eV": {"value": 9.4e-14, "with_the_methods'_highest_and_lowest_ionisation_energies": [9.4e-14, 9.7e-14]}}, "on_G₀W₀'s_levels": {"G₀W₀_levels_[binding_eV,kinetic_eV,electrons,make-up]": [[10.6, 39.6, 4, "82% N 2p"], [11.9, 23.6, 4, "98% Cl 3p"], [12.1, 23.7, 2, "92% Cl 3p"], [12.1, 27.7, 2, "76% Cl 3p"], [13.3, 22.9, 2, "71% Cl 3p"], [13.9, 27.3, 2, "48% Cl 3p, 30% N 2p"], [14.0, 34.3, 2, "59% N 2p"], [17.0, 35.2, 4, "64% N 2p, 31% H 1s"], [17.3, 22.7, 2, "38% N 2p, 28% Sn 5s"], [24.6, 14.8, 2, "89% Cl 3s"], [25.1, 18.9, 2, "76% Cl 3s"], [26.8, 50.1, 2, "62% N 2s, 28% H 1s"], [27.1, 42.5, 2, "53% N 2s, 24% H 1s"], [392.3, 601.4, 4, "100% N 1s", "DFT's"]], "BEB_cross_section_Å²": {"12 eV": 0.304, "15 eV": 2.34, "20 eV": 6.05, "30 eV": 11.1, "50 eV": 15.1, "70 eV": 15.8, "100 eV": 15.2, "200 eV": 11.8, "500 eV": 6.78, "1000 eV": 4.07}, "its_peak": {"eV": 70, "Å²": 15.8}, "BEB_rate_coefficient_for_Maxwellian_electrons_m³_per_s": {"kT = 2 eV": 3.2e-16, "kT = 3 eV": 3e-15, "kT = 5 eV": 2.1e-14, "kT = 10 eV": 1.1e-13}, "agreement": "Its first level, at 10.56 eV, is 2% above ωB97M-V's vertical ionisation energy. Its peak is 12% above that on Hartree–Fock's levels, and its rate at kT = 3 eV is 32% above theirs."}, "in_ωB97M-V": {"dipole_moment_D": 1.76, "mean_polarisability_Å³": 12.5}, "atoms_in_ωB97X-D3(BJ)_Å": "Sn 0.000 0.000 0.000; Cl 0.419 1.418 -1.773; Cl -0.753 1.325 1.733; N 1.580 -0.948 0.746; H 2.173 -0.367 1.324; H 2.149 -1.427 0.060; N -1.306 -1.322 -0.707; H -1.745 -1.898 -0.001; H -2.019 -0.919 -1.300", "run_times": ["ωB97X-D3(BJ) relaxations of a neutral species, with its vibrations, and its single points in four functionals and with spin–orbit coupling, and its ions at that structure, its Hartree–Fock orbitals and its dipole in small fields, in PySCF (9 atoms): 572 s on 8 vCPUs (AMD EPYC).", "ωB97X-D3(BJ) single points of a neutral and its cation, with the neutral's Hartree–Fock orbitals and G0W0 levels, in PySCF (9 atoms): 139 s on 4 vCPUs (Intel Xeon)."]}